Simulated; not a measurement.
{"formula": "BiMn7O12", "space_group": "Im-3", "property": "surface energy and work function", "of": {"face": "(1 0 0)", "terminations": ["2 O, with 2 O at 0.11 Å and 4 Mn at 0.55 Å beneath it as cut", "BiMn3O4, with 2 O at 1.31 Å beneath it as cut"]}, "method": {"name": "r²SCAN on a slab", "program": "dft", "known_error": "In our r²SCAN tests on four faces of Fe and Ni, work functions were 0.25 to 1.0 eV too low, and Fe's mean surface energy matched measurement; other magnets' are untested."}, "notes": ["The slab was started in the crystal's magnetic order, and no other was tried at the face.", "The surface stress is rough: in our test on one face of a metal, it went from 0.8 to 1.9 N/m with the mesh and the thickness.", "The moments are sizes, for each element's outermost atoms, however deep those lie. Each is within a sphere whose radius is about 0.4 of its atom's shortest bond, so a change in that bond at the face changes the value by that alone.", "The cut breaks 14.4 Mn–O (1.93 to 1.99 Å) and 7.2 Bi–O (2.65 Å) bonds per nm², for the two new faces together.", "The slab's two sides differ, so its energy and stress are their means, and any pair of numbers is in the order of the terminations.", "The slab's atoms weren't shaken in DFT, so any distortion that orders the orbitals at the face may have been missed. In our tests with a U on six faces whose ions have a choice of orbitals, shaking lowered two surface energies, by 12 and 23%.", "The slab is bare and stoichiometric. A learned potential (PET-OMat) chose its cut and starting positions, from which r²SCAN relaxed it, with its middle held. A reconstruction may have been missed, and no other thickness was tried.", "The values leave out spin–orbit coupling.", "The remaining notes are on the crystal's structure and ground state.", "Without a U, r²SCAN can turn an insulating oxide or halide with moments into a metal.", "r²SCAN can give a metal moments that are too large, or that the real one lacks, and can choose the wrong order.", "r²SCAN's large moments on Mn made several metals' volumes over 5% too large in our tests."], "caution": "Some of these results are doubtful; see the notes after them.", "structure": {"cell": {"a": 7.443}, "sites": [["Bi", "2a", 0, 0, 0], ["Mn", "6b", 0, 0.5, 0.5], ["Mn", "8c", 0.25, 0.25, 0.25], ["O", "24g", 0, 0.1757, 0.3091]], "relaxed_in": "r²SCAN", "starting_structure": "a calculated one from the Materials Project", "slab": {"atoms": 60, "thickness_A": 11.2, "surface_cell": {"a": 7.44, "b": 7.44, "gamma": 90.0}}}, "values": {"mean_surface_energy_J_per_m2": 1.23, "work_function_eV": [5.43, 3.04], "mean_tensile_surface_stress_averaged_over_directions_N_per_m": 3.8, "outer_atoms_move_out_from_slab_middle_A": [{"O": -0.01}, {"Bi": 0.52, "Mn": {"least": -0.45, "greatest": 0.12}, "O": {"least": -0.06, "greatest": 0.12}}], "moment_within_spheres_of_topmost_atoms_μB": [{"Mn": 3.12}, {"Mn": {"least": 3.22, "greatest": 4.04}}], "their_moment_within_spheres_in_the_crystal_μB": [{"Mn": 3.39}, {"Mn": 3.4}]}, "ground_state": {"method": "r²SCAN", "program": "dft", "energy_above_hull_meV_per_atom": 32, "magnetic_order": "ferromagnetic"}, "notes_on_the_results": {"notes": ["Relaxing forms new Mn–O bonds of 2.08 Å in place of severed ones.", "In r²SCAN+U (U = 1.7 eV on Mn) the crystal is a metal. Here it's relaxed and cut without the U, which our slabs keep only for closed shells, or for magnets with a clear gap. The slab's d or f electrons may still have settled in other orbitals than the crystal's, which isn't checked directly.", "Another cut of this face gives 1.23 J/m², as the mean of its two sides.", "The remaining notes are on the crystal's structure and ground state.", "The crystal's relaxation began in space group C2/m with 20 atoms in the primitive cell, and ended within 0.03 Å of the higher symmetry of space group Im-3."]}, "run_times": {"this_property": ["The learned potential PET-OMat, first guess at the structure, which DFT may not use (20 atoms): 8 s on 4 vCPUs (Intel Xeon).", "The learned potential PET-OMat, screening and relaxations of candidate slabs, 4 runs: from 2.0 min (at most 96 atoms, 1 face) to 4.5 min (at most 145 atoms, 5 faces) on 16 vCPUs (AMD EPYC), summing to 12 min.", "r²SCAN relaxation in a fixed cell, 4 runs (spin-polarised, cell with vacuum): from 2.4 min (40 atoms, 36 k-points, 6 steps) to 5.7 min (80 atoms, 24 k-points, 7 steps) on 16 vCPUs (AMD EPYC), summing to 15 min.", "r²SCAN single point, 7 runs (spin-polarised): from 2.3 min (20 atoms, 1,053 k-points) to 9.4 min (80 atoms, 54 k-points, cell with vacuum) on 16 vCPUs (AMD EPYC), summing to 30 min.", "Together these used 15 vCPU-hours.", "These runs were for 4 cuts of its faces together."]}}